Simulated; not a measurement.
{"formula": "Y4Hf3O12", "space_group": "P-1", "property": "point defect", "of": {"defect": "Hf on Y's site", "site": ["Y", "2i", 0.1139, 0.1332, 0.4016]}, "method": {"name": "r²SCAN supercell at one k-point, searched from several starting structures in PBEsol, relaxed in VASP, given its energies by single points in our DFT code, corrected for its size, and set against HSE06's band edges", "program": "VASP 6.6.1 for the supercells' structures, with our DFT code for their energies, our DFT code for the band edges and the permittivity, and pydefect 0.10.1 for the correction", "known_error": "This sort of defect wasn't checked systematically, but donors' levels deeper than 0.1 eV were 0.4 eV from measured ones on average, and anion vacancies' 0.6 eV; formation energies were 0.5 eV off for Schottky and Frenkel pairs, nearly all in halides, and a like calculation of neutral oxygen vacancies was 0.8 eV off. All those tests but the oxygen vacancies' had VASP's energies for the supercells, and not our DFT code's. The cells weren't relaxed again in our DFT code, which would usually change the energies only slightly."}, "notes": ["Where Hf has a partly filled d or f shell, its levels are less sure, since r²SCAN misplaces such a shell.", "Each charge's spin was chosen at a k-point that splits degenerate levels, and in PBEsol unless another came close there, so a higher one may be the true one. Only the nearest neighbours are listed, so longer bonds may be left out. HSE06 often makes so wide a gap too narrow, by a few tenths of an eV or, in the widest, by over 2 eV, so levels may lie further from one edge or both than is given, and one just inside the true gap may be missed. The edges' error also passes into the formation energies of charged states, and of those with a shallow or localised carrier.", "The remaining notes are on the crystal's structure and ground state.", "The gap in r²SCAN is typically 20 to 30% too narrow, by our tests."], "caution": "Some of these results are doubtful; see the notes after them.", "structure": {"cell": {"a": 6.336, "b": 6.432, "c": 12.714, "alpha": 99.26, "beta": 99.21, "gamma": 99.31}, "sites": [["Y", "2i", 0.1139, 0.1332, 0.4016], ["Y", "2i", 0.1909, 0.3888, 0.6822], ["Y", "2i", 0.2045, 0.3902, 0.1815], ["Y", "2i", 0.358, 0.6951, 0.9483], ["Hf", "2i", 0.1073, 0.1426, 0.9055], ["Hf", "2i", 0.3525, 0.6708, 0.4476], ["Hf", "2i", 0.4911, 0.9929, 0.7467], ["O", "2i", 0.0647, 0.8337, 0.9622], ["O", "2i", 0.0698, 0.4129, 0.8426], ["O", "2i", 0.0916, 0.8182, 0.4615], ["O", "2i", 0.0952, 0.4338, 0.343], ["O", "2i", 0.1796, 0.0545, 0.7165], ["O", "2i", 0.1851, 0.0328, 0.2039], ["O", "2i", 0.3132, 0.402, 0.028], ["O", "2i", 0.3287, 0.423, 0.534], ["O", "2i", 0.4223, 0.076, 0.9046], ["O", "2i", 0.4263, 0.7005, 0.2944], ["O", "2i", 0.4273, 0.6835, 0.7783], ["O", "2i", 0.476, 0.1161, 0.4106]], "relaxed_in": "r²SCAN", "starting_structure": "a guess, made by putting other elements into another crystal's structure, and relaxing or resizing it with learned potentials"}, "values": {"host_band_gap_eV": 6.12, "stable_charges": null, "transition_levels": [{"charges": "+1/0", "above_valence_band_eV": null, "below_conduction_band_eV": null}, {"charges": "0/-1", "above_valence_band_eV": null, "below_conduction_band_eV": null}], "formation_energy_with_fermi_level_at_valence_band_top_eV": {"+1": -4.29, "0": null, "-1": 5.95}, "formation_energy_with_fermi_level_in_mid_gap_eV": -1.23, "growth_for_these_energies": {"favours_the_defect": "most", "chemical_potentials_from_elements_at_0_K_eV": {"Hf": -0.05, "Y": -1.13}, "in_equilibrium_with": ["solid Y₂Hf₄O₁₁ from our own calculations", "solid Hf₆O (structure by analogy)"]}, "opposite_growth": {"chemical_potentials_from_elements_at_0_K_eV": {"Hf": -9.37, "Y": -8.03}, "in_equilibrium_with": ["O₂ gas at 1000 K and 1 bar", "solid Y₂O₃ from the Materials Project"], "adds_to_formation_energy_eV": 2.42}, "unpaired_electrons": {"+1": 0, "0": 1, "-1": 0}}, "ground_state": {"method": "r²SCAN", "program": "our DFT code", "energy_above_hull_meV_per_atom": 10, "magnetic_order": "none"}, "notes_on_the_results": {"notes": ["Charges from +1 to −1 were calculated, in a supercell of 114 atoms whose images lie 9.7 Å apart. There, at one mean-value k-point, away from Γ, VASP relaxed 13 defect structures with PBEsol, and then, with r²SCAN, the best at each charge that the defect held. A relaxation stops, often at its first step in the second functional, once it is predicted to gain under 4 meV more in the first or 8 meV in the second, and that gain is counted. One that runs out of steps may have up to 50 meV left. The size correction (after Kumagai and Oba) uses a static permittivity of 17 to 21 by axis. Of three sites it is on the one that is lowest at a charge of +1, by 0.05 and 0.14 eV in PBEsol. Its other charges were started only there, and on another site its levels may differ. Of the four sites that Y has, only three were calculated.", "Aligned by the mean electrostatic potential, HSE06's valence-band top lies 0.73 eV below r²SCAN's, and its conduction-band bottom 0.34 eV above r²SCAN's, whose gap is 5.05 eV with the supercell's settings. These values leave out spin–orbit coupling, which hardly changes the ground state's gap. Unless it is said below, a deep level stays put while those edges move, so its depth changes by that edge's shift.", "The formation energies and levels are from single points in our DFT code with r²SCAN, at the same k-point, on the structures that VASP relaxed: the perfect cell's and the defect's at charges of +1, 0 and −1, and also as the trapped electron distorts it. The elements' energies are our DFT code's too, as the chemical potentials are. The structures, the spins, the orbitals that decide which states count and the relaxation that follows a capture are VASP's. So are r²SCAN's own gap and band edges above.", "At a charge of +1, it has 7 O at 2.03 to 2.82 Å, where Y had 7 O at 2.20 to 2.62 Å. At a charge of −1, it has 7 O at 2.02 to 2.33 Å, where Y had 7 O at 2.20 to 2.62 Å. At a charge of 0 the defect has the localised electron. 35% of its orbital is on one Hf, with 20% in all on two Y and 7% on another Hf nearby. The first Hf's 6 bonds to O, of 2.05 to 2.12 Å, change by between −0.01 and +0.08 Å.", "The following capture's numbers are only for information, and aren't settled, since the energy of one of its two charges isn't. At a charge of 0 the defect can capture a hole from the valence-band top, which frees 5.12 eV. The atoms then move, by 4.2 amu^½ Å in mass-weighted distance, and give 1.41 eV to phonons, so the emission peaks at 3.71 eV. Of that relaxation, 0.27 eV is the correction for the cell's size, mostly for the ions' polarisation beyond it. The motion and its forces are only those within the cell. By the forces that set off that motion, the phonons' mean energy is 50 meV, and so the Huang–Rhys factor is 28. That makes the band 0.62 eV wide at half its height in the cold, and 0.72 eV at 300 K. The two states' parabolas cross 2.4 eV up, which is the classical barrier to capture without light. Any error in HSE06's gap passes into these energies.", "At a charge of 0 the electron is loosely trapped. In our tests such ones came out up to 1.1 eV deeper than in HSE06, so that charge's energy and levels aren't settled.", "These numbers aren't settled, and are only for information. The charges that came out stable are +1, 0 and −1. With the Fermi level at the valence-band top, the formation energy came out at 0.83 eV at a charge of 0. A localised carrier's energy is from an orbital of the distorted cell without it, and moves with its band edge from r²SCAN to HSE06. Counted from the valence-band top, the runs put the level (+1/0) at 5.12 eV and the level (0/−1) at 5.12 eV.", "O₂ is taken as no richer than at 1000 K and 1 bar, and all else is at 0 K. With the Fermi level less than 4.29 eV above the valence-band top, or less than 0.17 eV below the conduction-band bottom, its energy is below zero, so it would form until it had pushed the Fermi level back.", "The remaining notes are on the crystal's structure and ground state.", "The crystal lies 10 meV per atom above another structure of this formula, one from our own calculations in space group P-1 too but with its atoms arranged differently."]}, "run_times": {"this_property": ["Our DFT code, r²SCAN single point (38 atoms, 24 k-points): 10 s on 16 vCPUs (AMD EPYC).", "Our DFT code, HSE06 single point with band energies (38 atoms, 12 k-points, bands at 6 k-points): 7.8 min on 16 vCPUs (AMD EPYC).", "Our DFT code, r²SCAN single point with band energies (38 atoms, 50 k-points, bands at 4 k-points): 20 s on 16 vCPUs (Intel Xeon).", "Our DFT code, r²SCAN DFPT Γ-point phonons, permittivity and Born charges with their ground state (38 atoms, 24 k-points, further k-points of its own for the field's response): 3.6 min on 16 vCPUs (AMD EPYC).", "pydefect, finite-size charge corrections, 21 runs: 2 to 6 s each on 4 vCPUs (AMD EPYC), summing to 68 s.", "Our DFT code, r²SCAN single point, 5 runs (114 atoms, 1 k-point): from 57 s (charged cell) to 4.3 min (spin-polarised) on 4 vCPUs (Intel Xeon), summing to 9.4 min.", "Our DFT code, r²SCAN single point with band energies (38 atoms, 50 k-points, bands at 13 k-points): 3.6 min on 4 vCPUs (Intel Xeon).", "Its runs, timed or not, include those on the perfect crystal, and any on an element, but not those behind its hull of competing phases."]}}